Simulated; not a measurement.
{"formula": "Ag2ZnSnTe4", "space_group": "I-4", "property": "point defect", "of": {"defect": "interstitial H"}, "method": {"name": "HSE06 supercell at one k-point, with the atoms held where r²SCAN+rVV10 left them after a search in PBEsol, and corrected for its size", "program": "VASP 6.6.1, with our DFT code for the band gap and the permittivities, and pydefect 0.10.1 for the correction", "known_error": "Hydrogen's levels were 0.09 eV from measured ones on average in eight semiconductors."}, "notes": ["Charges from +1 to −1 were calculated, in a supercell of 48 atoms whose images lie 11.8 Å apart. There, at one mean-value k-point, away from Γ, VASP relaxed eleven defect structures with PBEsol, and then, with r²SCAN+rVV10, the best at each charge that the defect held. A relaxation stops, often at its first step in the second functional, once it is predicted to gain under 4 meV more in the first or 8 meV in the second, and that gain is counted. One that runs out of steps may have up to 50 meV left. The size correction (after Kumagai and Oba) uses a static permittivity of 11.2 to 11.9 by axis, from our DFT code's perturbation theory with r²SCAN. That functional gives this crystal a direct gap of only 0.45 eV, so the permittivity is a rough one, from a coarse k-mesh that avoids the points of high symmetry.", "Only its likeliest places were calculated, so a lower one may have been missed. Only the nearest neighbours are listed, so longer bonds may be left out.", "The remaining notes are on the crystal's structure and ground state.", "The ground state's two gaps alone don't show whether spin–orbit coupling has inverted the bands.", "r²SCAN+rVV10 puts Cu's and Ag's filled d levels too high, so such a compound's gap is typically 0.6 to 1.1 eV too narrow, and can close.", "With spin–orbit coupling a gap in r²SCAN+rVV10 is usually too narrow, unless the bands are inverted, so it needn't be nearer the real one than the gap without."], "values": {"host_band_gap_eV": 0.88, "stable_charges": [1, -1], "transition_levels": [{"charges": "+1/-1", "above_valence_band_eV": 0.72, "below_conduction_band_eV": 0.16}]}, "structure": {"cell": {"a": 6.388, "c": 12.38}, "sites": [["Ag", "2a", 0, 0, 0], ["Ag", "2c", 0, 0.5, 0.25], ["Zn", "2b", 0, 0, 0.5], ["Sn", "2d", 0, 0.5, 0.75], ["Te", "8g", 0.241, 0.2419, 0.3806]], "relaxed_in": "r²SCAN+rVV10", "starting_structure": "a calculated one, made by putting other elements into a structure from the Materials Project or the Crystallography Open Database and relaxing it with the learned potential PET-OMat"}, "ground_state": {"method": "r²SCAN+rVV10", "program": "our DFT code", "energy_above_hull_meV_per_atom": 18, "magnetic_order": "none"}, "notes_on_the_results": {"notes": ["VASP then ran HSE06 on three of the defect's structures and on the perfect cell, with the atoms held. Those are the states that were stable in r²SCAN or might become so, and the hybrid hasn't tested any other charge. The valence-band top is the perfect cell's highest level, moved by r²SCAN's step from its k-point to the true top, and the gap of 0.9 eV is HSE06's by our DFT code. These values leave out spin–orbit coupling, which narrows the ground state's gap by 0.18 eV.", "As the Fermi level rises through the gap, the defect's charge goes from +1 to −1. (+1/−1) lies 0.72 eV above the valence-band top and 0.16 eV below the conduction-band bottom. It takes more than one electron at once (negative U), and there the charge 0 lies 0.15 eV higher by a hydrogen-like estimate.", "Counting from the valence-band top, the study from r²SCAN+rVV10's energies, in the same gap, has (+1/−1) at 0.60 eV.", "At a charge of +1, it has 1 Te at 1.74 Å and 1 Ag at 1.99 Å. At a charge of −1, it has 1 Sn at 1.77 Å, and one Sn atom has moved 0.8 Å towards it."]}, "run_times": {"this_property": ["Our DFT code, r²SCAN single point, 2 runs (8 atoms): 10 s (36 k-points) and 22 s (144 k-points) on 4 vCPUs.", "Our DFT code, r²SCAN single point with band energies, 2 runs (8 atoms, 5×5×5 k-mesh): 15 s (bands at 3 k-points) and 41 s (bands at 80 k-points) on 4 vCPUs.", "Our DFT code, HSE06 single point with band energies (8 atoms, 75 k-points, bands at 1 k-point): 80 s on 16 vCPUs (AMD EPYC).", "Our DFT code, HSE06 single point (8 atoms, 75 k-points): 65 s on 16 vCPUs (AMD EPYC).", "Our DFT code, r²SCAN single point with band energies (8 atoms, 75 k-points, bands at 4 k-points): 7 s on 4 vCPUs (Intel Xeon 6975P-C).", "Our DFT code, r²SCAN DFPT permittivity and Born charges with their ground state (8 atoms, 32 k-points): 1.8 min on 16 vCPUs (AMD EPYC).", "Our DFT code, r²SCAN DFPT Γ-point phonons with their ground state (8 atoms, 32 k-points): 62 min on 4 vCPUs (Intel Xeon Platinum 8488C).", "pydefect, finite-size charge corrections, 13 runs: 2 to 3 s each on 4 vCPUs (AMD EPYC), summing to 37 s.", "Its runs, timed or not, include those on the perfect crystal, and the semilocal search for the defect's structures."]}}